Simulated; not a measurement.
{"formula": "Sr4Co3C5", "space_group": "P-1", "property": "electric field gradients and quadrupole couplings", "method": {"name": "r²SCAN", "program": "dft", "known_error": "In our tests on 74 crystals, none a known magnet or with a U, 83 quadrupole couplings lay typically 10% from the measured ones, but small ones can be far off, and in four salts with nearly degenerate d orbitals Fe's Mössbauer splittings were mostly 1.6 to 3 times too large."}, "notes": ["The gradients are for atoms at rest. Vzz is the tensor's principal value of largest size. A coupling is the size of eQVzz/h, for the isotope's tabulated quadrupole moment Q (Stone, IAEA, INDC(NDS)-0833, 2021). A site's number counts its element's sites in the structure's order.", "The gradients are those of the magnetic state, whose order, uneven filling of the orbitals or slight distortion can give a site a gradient or an asymmetry that the structure's symmetry forbids. Where it makes a site's atoms differ, the largest is given. An NQR line leaves out the hyperfine field of that order, which would split it.", "The remaining notes are on the crystal's structure and ground state.", "r²SCAN puts the magnetic metals Cr, Fe and Co too low in energy beside many of their compounds, so one that has been made can seem unstable, most of all where that element is among its competing phases.", "r²SCAN can choose the wrong magnetic order, or give one to a crystal that really has none."], "caution": "Some of these results are doubtful; see the notes after them.", "values": {"sites": {"Sr1": {"Vzz_1e21_V_per_m2": 6.24, "asymmetry": 0.7, "isotope": "87Sr", "quadrupole_coupling_size_MHz": 46.0, "highest_NQR_line_MHz": 7.36}, "Sr2": {"Vzz_1e21_V_per_m2": -10.2, "asymmetry": 0.37, "isotope": "87Sr", "quadrupole_coupling_size_MHz": 75.1, "highest_NQR_line_MHz": 12.4}, "Co1": {"Vzz_1e21_V_per_m2": -4.77, "asymmetry": 0.98, "isotope": "59Co", "quadrupole_coupling_size_MHz": 48.5, "highest_NQR_line_MHz": 9.32}, "Co2": {"Vzz_1e21_V_per_m2": -12.5, "asymmetry": 0.33, "Vzz_axis": "towards a neighbouring C", "isotope": "59Co", "quadrupole_coupling_size_MHz": 127, "highest_NQR_line_MHz": 26.8}, "C1": {"Vzz_1e21_V_per_m2": 2.9, "asymmetry": 0.7}, "C2": {"Vzz_1e21_V_per_m2": -4.52, "asymmetry": 0.08}, "C3": {"Vzz_1e21_V_per_m2": -5.35, "asymmetry": 0.01}}}, "structure": {"cell": {"a": 3.86, "b": 5.971, "c": 10.243, "alpha": 99.72, "beta": 99.04, "gamma": 107.83}, "sites": [["Sr", "2i", 0.3126, 0.2027, 0.4004], ["Sr", "2i", 0.4331, 0.6702, 0.1616], ["Co", "1a", 0, 0, 0], ["Co", "2i", 0.2615, 0.7721, 0.8425], ["C", "1d", 0.5, 0, 0], ["C", "2i", 0.0507, 0.7051, 0.3846], ["C", "2i", 0.0901, 0.5055, 0.699]], "relaxed_in": "r²SCAN", "starting_structure": "a calculated one, made by putting other elements into a structure from the Materials Project or the Crystallography Open Database and relaxing it with the learned potential PET-OMat"}, "ground_state": {"method": "r²SCAN", "program": "dft", "energy_above_hull_meV_per_atom": 57, "magnetic_order": "antiferromagnetic"}, "notes_on_the_results": {"notes": ["By Löwdin's projections, Co1's d orbitals hold 7.65 electrons, and dxy + dx²−y² − (dxz + dyz)/2 − dz² is +0.37, with z along the axis of Vzz; Co2's d orbitals hold 7.76 electrons, and dxy + dx²−y² − (dxz + dyz)/2 − dz² is +0.24, with z along the axis of Vzz. These counts move charge from anions to cations, so they compare only between sites with like neighbours, and to about 0.03 electron. A positive imbalance makes Vzz more positive, but uneven p orbitals, which aren't counted, often outweigh it.", "Where the asymmetry is near 1, Vzz's sign and axis say little.", "The remaining notes are on the crystal's structure and ground state.", "The crystal's relaxation began in space group C2/m with 12 atoms in the primitive cell, and didn't keep that symmetry.", "Against the structure on which the magnetic orders were first compared, the lowest one's relaxation strains the crystal by up to 2.2% and shifts atoms by up to 0.18 Å.", "Calculated moments can open a gap as narrow as this crystal's in one that is really a metal, as r²SCAN's do in TaSe₂, though a real gap may also be wider."]}, "run_times": {"this_property": ["r²SCAN single point with electric field gradients (24 atoms, 120 k-points, spin-polarised): 2.6 min on 16 vCPUs (Intel Xeon).", "r²SCAN single point (24 atoms, 120 k-points, spin-polarised): 3.1 min on 16 vCPUs (Intel Xeon).", "Together these used 92 vCPU-minutes."]}}